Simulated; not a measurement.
{"formula": "Na2BiCuF8", "space_group": "P-1", "property": "relaxed structure and formation energy", "method": {"name": "r²SCAN", "program": "dft", "known_error": "On oxides and halides in our tests, it missed measured formation enthalpies by 0.07 eV per atom and volumes by 1% on average. Its competing phases and elements may have used any of our builds. Put on one zero, their energies agreed within 0.13 meV per atom in nine of ten, but about one magnetic run in fifty ended in another state."}, "notes": ["The values with spin–orbit coupling rest on a further run, with no atom moved. All the others leave it out. In our tests on four compounds of Pb, formation energies lay 0.12 eV per atom below measured enthalpies on average without the coupling, and 0.03 below with it.", "The hull is built from a list of measured and predicted phases of these elements, in the same method. Most of those were relaxed by a learned potential and then loosely by DFT, which in a few left the potential's cell as it was.", "In our tests the cohesive energies of 22 transition metals missed by 0.4 eV per atom on average, and a compound carries its elements' errors in proportion.", "Without spin–orbit coupling, which lowers free atoms of Tl, Pb, Bi and Po, the cohesive energy is too high.", "A label such as F1 counts that element's sites, in the structure's order.", "The formation energy is relative to bcc Na, rhombohedral Bi, fcc Cu and F₂ molecules.", "Our list of phases has no other structure of this formula, so none was compared.", "r²SCAN puts Cu's and Ag's filled d levels too high, so such a compound's gap is typically 1 to 2 eV too narrow, and can close."], "caution": "Some of these results are doubtful; see the notes after them.", "structure": {"cell": {"a": 3.701, "b": 5.029, "c": 9.156, "alpha": 85.61, "beta": 90.56, "gamma": 86.6}, "sites": [["Na", "2i", 0.5031, 0.4715, 0.2822], ["Bi", "1a", 0, 0, 0], ["Cu", "1b", 0, 0, 0.5], ["F", "2i", 0.0157, 0.3266, 0.8222], ["F", "2i", 0.0387, 0.1758, 0.3289], ["F", "2i", 0.3571, 0.767, 0.4624], ["F", "2i", 0.4901, 0.2048, 0.092]], "relaxed_in": "r²SCAN", "before_relaxation": {"source": "a calculated one from the Alexandria database", "space_group": "P-1", "cell": {"a": 3.887, "b": 5.404, "c": 8.245, "alpha": 84.45, "beta": 90, "gamma": 86.09}, "sites": [["Na", "2i", 0.4974, 0.4744, 0.2691], ["Bi", "1a", 0, 0, 0], ["Cu", "1b", 0, 0, 0.5], ["F", "2i", 0.02, 0.3259, 0.8103], ["F", "2i", 0.0451, 0.148, 0.2955], ["F", "2i", 0.3555, 0.771, 0.4753], ["F", "2i", 0.4941, 0.2141, 0.0631]]}}, "values": {"formation_energy_eV_per_atom": -2.379, "energy_above_hull_meV_per_atom": 86, "cohesive_energy_eV_per_atom": 3.66, "band_gap_eV": 0.3, "gap_is_direct": false, "least_direct_gap_eV": 0.46, "density_g_per_cm3": 4.61, "volume_Å3_per_atom": 14.13, "magnetic_order": "none", "formation_energy_with_spin_orbit_eV_per_atom": -2.33, "band_gap_with_spin_orbit_eV": 0.27, "least_direct_gap_with_spin_orbit_eV": 0.43, "dimensions_of_bonding": 3, "is_polar": false, "nearest_neighbours_Å": {"Cu–F": 1.75, "Bi–F": 2.23, "Na–F": 2.28}, "neighbours": {"Na": "7 F at 2.28 to 2.58 Å", "Bi": "6 F (2 at 2.23, 2 at 2.29 and 2 at 2.32 Å) [BiF₆ octahedron, angles 73 to 107°]", "Cu": "4 F (2 at 1.75 and 2 at 1.77 Å) [CuF₄ square]", "F1": "1 Bi at 2.23 Å and 2 Na at 2.28 Å", "F2 and F3": "1 Cu at 1.75 to 1.77 Å and 2 Na at 2.35 to 2.58 Å", "F4": "1 Na at 2.28 Å and 2 Bi at 2.29 and 2.32 Å"}, "shortest_distances_of_other_pairs_Å": {"Na–Cu": 3.42, "Na–Na": 3.7, "Bi–Bi": 3.7, "Cu–Cu": 3.7, "Na–Bi": 3.93}, "lowest_mixture_of_other_formulas": [{"formula": "Na2Cu2F7", "space_group": "Imma", "share_of_atoms": 0.316, "formation_energy_eV_per_atom": -2.257, "structure_is_from": "Alexandria"}, {"formula": "NaBi4F13", "space_group": "I-4", "share_of_atoms": 0.31, "formation_energy_eV_per_atom": -2.669, "structure_is_by_analogy": true}, {"formula": "Na3CuF6", "space_group": "P2_1/c", "share_of_atoms": 0.259, "formation_energy_eV_per_atom": -2.532, "structure_is_from": "the Materials Project"}, {"formula": "NaBiF6", "space_group": "R-3", "share_of_atoms": 0.115, "formation_energy_eV_per_atom": -2.34, "structure_is_from": "the Materials Project"}], "energy_above_that_mixture_meV_per_atom": 86}, "notes_on_the_results": {"notes": ["DFT reaches this structure both by itself and after a learned potential has taken the relaxation's first steps. No distortion of lower symmetry was looked for, except any that an order of spins or orbitals brings, so the crystal may be unstable against one.", "With a gap as narrow as this crystal's, r²SCAN can put the wrong valley lowest, as it does in Ge.", "Through its 7 F, Na shares edges with 3 Na and 1 Cu, and corners with 4 Bi and 2 Cu. Through its 6 F, Bi shares edges with 2 Bi, and corners with 8 Na. Through its 4 F, Cu shares edges with 2 Na, and corners with 4 Na.", "No lower state came from starting with parallel or opposed spins.", "The band gap is indirect, from the zone-boundary point k = (0.5, 0, −0.5) to the zone-boundary point k = (0, 0, 0.5). The least direct gap lies at the zone-boundary point k = (0.5, 0, −0.5). Here k is in the reciprocal axes of the conventional cell.", "Spin–orbit coupling changes the gap by at most a third, and on average narrows the direct gaps by under a third of the least one, so the bands are taken not to be inverted by it."]}, "run_times": {"relaxation_and_ground_state": ["The learned potential PET-MAD, first guess at the structure, which DFT may not use (12 atoms): 16 s on 4 vCPUs (AMD EPYC).", "r²SCAN single point, 8 runs (12 atoms): from 7 s (120 k-points, light settings) to 14 s (60 k-points, spin-polarised) on 4 vCPUs, summing to 76 s.", "r²SCAN single point, 10 runs: from 8 s (12 atoms, 240 k-points) to 40 s (12 atoms, 120 k-points, spin-polarised, light settings) on 16 vCPUs (Intel Xeon), summing to 2.6 min.", "r²SCAN relaxation, 4 runs (12 atoms): from 5 s (60 k-points, 2 steps) to 27 s (96 k-points, spin-polarised, 10 steps) on 16 vCPUs (Intel Xeon), summing to 62 s.", "r²SCAN single point with band energies, 2 runs (12 atoms, 140 k-points): 9 s (bands at 384 k-points) and 9 s (bands at 60 k-points) on 16 vCPUs (Intel Xeon).", "r²SCAN+SOC single point with band energies, 2 runs (12 atoms, 80 k-points): 16 s (bands at 14 k-points) and 25 s (with a search for the band edges over many further k-points) on 16 vCPUs (Intel Xeon).", "Together these used 80 vCPU-minutes."]}}